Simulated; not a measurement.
{"property": "binding energies and charge levels of a defect pair", "host": "wurtzite AlN", "formula": "AlN", "space_group": "P6_3mc", "defect": "Li on a site of Al next to Si on a site of Al", "symbol": "Li_Al–Si_Al", "method": "The defects' values and the gaps are calculated by DFT, and not measured. The main ones are the hybrid HSE06's, with PBE0's and r²SCAN's beside them where those were obtained. The program is the DFT code, a plane-wave PAW code, at 420 eV, with one mean-value k-point in each supercell. In every functional the cell is held at r²SCAN's lattice, and the host's sites and the distances between them are r²SCAN's. At each charge r²SCAN relaxed many starts in the small cell (sites, bonds made or broken, spins and random moves), and the best of those in the main cell. HSE06 then relaxed the best few at the charges that might be stable, with further starts where a carrier might settle on one atom. PBE0, whose gap is wider, relaxed HSE06's lowest states again. Charged cells have Kumagai and Oba's correction (Phys. Rev. B 89, 195205), by our own code, with the static permittivity. Band edges are the perfect crystal's in the same functional, a hybrid's from a coarse mesh plus r²SCAN's change to a fine one, and they aren't shifted to the measured gap. As a check of the size, r²SCAN's lowest structures were relaxed again in the large cell. There is no spin–orbit coupling, dispersion term or vibrational energy. Each run's spin is collinear and fixed. Open shells with no net spin were tried only on dangling bonds in a covalent crystal, or where some moments had turned over by themselves. Holes on separate anions were mostly tried only with parallel spins, so their net spin is undecided.", "known_error": "Against 60 measured levels of pairs, most of them in Si and none a deep one in an oxide, this method's HSE06 missed by 0.09 eV on average and by at most 0.42, so close levels or spins may be in the wrong order, and 14 of the 60 came out metastable or at or beyond a band's edge. Against 18 measured binding energies HSE06 missed by 0.21 eV on average and by at most 0.74, nearly always binding too strongly. Other functionals' values weren't checked against measurements. Levels in wide-gap oxides and nitrides are probably less sure, since they move with the share of exact exchange. The large cell moved about 95% of r²SCAN's levels and bindings by 0.09 eV or less, though it tends to move a layered host's further. Searching 61 defects again, with three times the random moves, found a lower state in HSE06 for 5 of them, by 0.2 to 0.5 eV, and at 7 of 183 stable charges.", "definitions": "The two parts are nearest neighbours of their kinds of site, and an interstitial lies beside its partner or on an atom beside it. A binding energy is the separate parts' energy less the pair's, so it's positive where they attract. At a fixed charge the parts share it in the cheapest way that their counted states allow, which may leave a hole (h⁺) or an electron (e⁻) to the crystal. At a given Fermi level each has its own stable charge, and electrons come and go at that level. A neutral defect is the lowest of its neutral state and its charged ones with their carriers given to the crystal, at the band's edge or self-trapped. Each charge has the lowest sites, shape and spin that were found for it, so a level may join states on unlike sites. Levels are thermodynamic. Stable charges, structures and unlabelled values are HSE06's. A level at or just beyond an edge is of a localised state, and may lie inside the real gap, above all where HSE06's is too narrow. Another functional's values are for the same charges, from its own valence band, and may lie outside its own gap. They're left out where no such state was obtained in it, or its lowest isn't counted. A state isn't counted if a carrier has over 30% of its weight spread on the far half of the atoms, so shallow, hydrogen-like levels are missing, and such a donor or acceptor shows as charged across the gap. Nor is one in which the host breaks down at an extreme charge, by joining its anions with more holes than the parts bring or by further atoms leaving their sites, though most that have a milder charge's shape do count, as do most pairs with v_O at +2. Such states weren't searched in full. A state's energy is its cell's less the perfect cell's, with its electrons exchanged at the valence band's top and no reservoir for its atoms. Its nearest atoms are in Å from its middle. An atom's moment is the spin in its share of the cell, which can be a neighbour's dangling bond's. A small v is a vacancy.", "notes_with_values_in_HSE06_unless_they_name_another_method": ["Some of these results are doubtful; see the notes after them."], "band_gap_eV": {"HSE06": 5.6, "PBE0": 6.32, "r2SCAN": 4.88}, "binding_energies": {"at_fixed_charge": [{"reaction": "Li_Al(0) + Si_Al(+1) → Li_Al–Si_Al(+1)", "binding_eV": {"HSE06": 0.36, "PBE0": 0.36, "r2SCAN": 0.37, "r2SCAN_in_the_large_cell": 0.35}}, {"reaction": "Li_Al(-1) + Si_Al(+1) → Li_Al–Si_Al(0)", "binding_eV": {"HSE06": 0.8, "PBE0": 0.8, "r2SCAN": 0.8, "r2SCAN_in_the_large_cell": 0.78}}, {"reaction": "Li_Al(-2) + Si_Al(+1) → Li_Al–Si_Al(-1)", "binding_eV": {"HSE06": 1.26, "PBE0": 1.26, "r2SCAN": 1.25, "r2SCAN_in_the_large_cell": 1.23}}], "by_fermi_level_in_HSE06": [{"fermi_level": "the valence band's top", "reaction": "Li_Al(+1) + Si_Al(+1) + e⁻ → Li_Al–Si_Al(+1)", "doubt": "Undecided, since in HSE06 it would move by -0.5 eV with the rearranged states that aren't counted.", "binding_eV": {"HSE06": -0.12}}, {"fermi_level": "mid-gap", "reaction": "Li_Al(-2) + Si_Al(+1) → Li_Al–Si_Al(-1)", "binding_eV": {"HSE06": 1.26}}, {"fermi_level": "the conduction band's bottom", "reaction": "Li_Al(-2) + Si_Al(-1) → Li_Al–Si_Al(-1) + 2 e⁻", "binding_eV": {"HSE06": 1.14}}], "between_neutral_defects_in_HSE06": {"binding_eV": {"HSE06": 5.3}, "with_their_carriers_in_the_crystal": ["Si_Al(+1)"]}, "further_apart_in_r2SCAN": {"charge": -1, "about": "Some pairings beyond nearest neighbours, on the nearest pair's kinds of site, each relaxed once at its spin, with no search. A negative energy means that it's bound more strongly.", "pairings": [{"sites_apart_Å": 4.37, "energy_above_the_nearest_pair_eV": {"r2SCAN": 0.4}}, {"sites_apart_Å": 4.37, "energy_above_the_nearest_pair_eV": {"r2SCAN": 0.42}}, {"sites_apart_Å": 4.37, "energy_above_the_nearest_pair_eV": {"r2SCAN": 0.45}}]}}, "stable_charges_in_HSE06": [1, 0, -1], "charge_transition_levels": [{"transition": "(+1/0)", "above_valence_band_eV": {"HSE06": 0.66, "PBE0": 1.03, "r2SCAN": 0.2, "r2SCAN_in_the_large_cell": 0.21}, "below_conduction_band_in_HSE06_eV": 4.94}, {"transition": "(0/-1)", "above_valence_band_eV": {"HSE06": 1.35, "PBE0": 1.72, "r2SCAN": 0.89, "r2SCAN_in_the_large_cell": 0.91}, "below_conduction_band_in_HSE06_eV": 4.25}], "parts_alone": {"Li_Al": {"stable_charges_in_HSE06": [1, 0, -1, -2], "charge_transition_levels": [{"transition": "(+1/0)", "above_valence_band_eV": {"HSE06": 0.48, "PBE0": 0.85, "r2SCAN": 0.08, "r2SCAN_in_the_large_cell": 0.07}, "below_conduction_band_in_HSE06_eV": 5.12}, {"transition": "(0/-1)", "above_valence_band_eV": {"HSE06": 1.1, "PBE0": 1.47, "r2SCAN": 0.63, "r2SCAN_in_the_large_cell": 0.63}, "below_conduction_band_in_HSE06_eV": 4.5}, {"transition": "(-1/-2)", "above_valence_band_eV": {"HSE06": 1.81, "PBE0": 2.18, "r2SCAN": 1.35, "r2SCAN_in_the_large_cell": 1.36}, "below_conduction_band_in_HSE06_eV": 3.79}]}, "Si_Al": {"stable_charges_in_HSE06": [1, -1], "charge_transition_levels": [{"transition": "(+1/-1)", "above_valence_band_eV": {"HSE06": 5.54, "PBE0": 5.92, "r2SCAN": 4.95, "r2SCAN_in_the_large_cell": 4.95}, "below_conduction_band_in_HSE06_eV": 0.06}], "levels_of_metastable_charges_between": [{"transition": "(0/-1)", "above_valence_band_eV": {"HSE06": 5.4, "PBE0": 5.77, "r2SCAN": 4.88, "r2SCAN_in_the_large_cell": 4.88}, "below_conduction_band_in_HSE06_eV": 0.2}]}}, "states": [{"method": "HSE06", "charge": 3, "stable_for_fermi_levels_eV": null, "net_spin_μB": 2, "structure": "One Li lies on a 4-fold site of Al, with 3 N at 1.96 to 2.07 Å. One Si lies on a 4-fold site of Al, with 4 N at 1.71 to 1.74 Å. Those two atoms are 3.20 Å apart. Of the host's other atoms, these have drawn apart: Al–N from 1.89 to 2.94 Å. Its largest moments, in μB, are 0.73 on N, 0.72 on N, 0.11 on Li and 0.11 on N.", "energy_eV": {"HSE06": 240.657}, "of_which_Kumagai_Oba_correction_eV": 1.509}, {"method": "HSE06", "charge": 2, "stable_for_fermi_levels_eV": null, "net_spin_μB": 1, "structure": "One Si lies on a 4-fold site of Al, with 4 N at 1.73 to 1.79 Å. One Li lies on a 4-fold site of Al, with 4 N at 1.93 to 2.32 Å. Those two atoms are 3.08 Å apart. Its largest moments, in μB, are 0.75 on N, 0.75 on N and -0.73 on N. With opposed moments it may be a broken-symmetry stand-in, in which case the true spin state and the gaps to other spins may differ.", "energy_eV": {"HSE06": 238.72}, "of_which_Kumagai_Oba_correction_eV": 0.661}, {"method": "HSE06", "charge": 1, "stable_for_fermi_levels_eV": [0.01, 0.66], "net_spin_μB": 0, "structure": "One Si lies on a 4-fold site of Al, with 4 N at 1.72 to 1.79 Å. One Li lies on a 4-fold site of Al, with 4 N at 1.90 to 2.29 Å. Those two atoms are 3.01 Å apart. Its largest moments, in μB, are 0.76 on N and -0.73 on N. With opposed moments it may be a broken-symmetry stand-in, in which case the true spin state and the gaps to other spins may differ.", "energy_eV": {"HSE06": 238.728}, "of_which_Kumagai_Oba_correction_eV": 0.135, "nearest_atoms": ["Si 0.73 1.31 0.08", "Li -0.73 -1.31 -0.08", "N -0.73 0.59 -0.49", "N 2.19 0.46 -0.47", "N 0.76 3.01 -0.46", "N 0.75 1.31 1.88", "N 0.80 -2.35 -0.50", "N -2.57 -2.41 -0.58", "N -0.82 -1.40 2.21"], "next_state_found": {"method": "HSE06", "higher_by_eV": {"HSE06": 0.02}, "net_spin_μB": 2, "structure": "One Li lies on a 4-fold site of Al, with 4 N at 1.92 to 2.28 Å. One Si lies on a 4-fold site of Al, with 4 N at 1.72 to 1.79 Å. Those two atoms are 3.09 Å apart. Its largest moments, in μB, are 0.75 on N, 0.72 on N and 0.11 on N."}}, {"method": "HSE06", "charge": 0, "stable_for_fermi_levels_eV": [0.66, 1.35], "net_spin_μB": 1, "structure": "One Li lies on a 4-fold site of Al, with 4 N at 1.93 to 2.36 Å. One Si lies on a 4-fold site of Al, with 4 N at 1.71 to 1.80 Å. Those two atoms are 3.11 Å apart. Its largest moments, in μB, are 0.74 on N.", "energy_eV": {"HSE06": 239.387}, "of_which_Kumagai_Oba_correction_eV": 0, "nearest_atoms": ["Li -0.79 1.34 -0.11", "Si 0.79 -1.34 0.11", "N 0.88 0.27 -0.46", "N -0.68 -2.19 -0.44", "N 2.24 -2.22 -0.43", "N 0.78 -1.36 1.91", "N -2.44 0.40 -0.48", "N -0.78 3.25 -0.48", "N -0.79 1.35 2.25"], "next_state_found": {"method": "HSE06", "higher_by_eV": {"HSE06": 0.04}, "net_spin_μB": 1, "structure": "One Li lies on a 4-fold site of Al, with 4 N at 1.94 to 2.33 Å. One Si lies on a 4-fold site of Al, with 4 N at 1.71 to 1.79 Å. Those two atoms are 2.96 Å apart. Its largest moments, in μB, are 0.77 on N."}}, {"method": "HSE06", "charge": -1, "stable_for_fermi_levels_eV": [1.35, 5.6], "net_spin_μB": 0, "structure": "One Li lies on a 4-fold site of Al, with 4 N at 2.00 to 2.10 Å. One Si lies on a 4-fold site of Al, with 4 N at 1.70 to 1.80 Å. Those two atoms are 3.12 Å apart.", "energy_eV": {"HSE06": 240.739}, "of_which_Kumagai_Oba_correction_eV": 0.249, "nearest_atoms": ["Li -0.80 1.34 0.01", "Si 0.80 -1.34 -0.01", "N 0.90 0.26 -0.60", "N -0.67 -2.20 -0.57", "N 0.79 -1.37 1.78", "N 2.26 -2.24 -0.56", "N -2.43 0.38 -0.63", "N -0.77 3.25 -0.63", "N -0.77 1.33 2.05"], "next_state_found": {"method": "HSE06", "higher_by_eV": {"HSE06": 0.06}, "net_spin_μB": 0, "structure": "One Li lies on a 4-fold site of Al, with 4 N at 1.99 to 2.13 Å. One Si lies on a 4-fold site of Al, with 4 N at 1.71 to 1.80 Å. Those two atoms are 3.08 Å apart."}}, {"method": "HSE06", "charge": -2, "stable_for_fermi_levels_eV": null, "net_spin_μB": 1, "structure": "One Li lies on a 4-fold site of Al, with 4 N at 2.01 to 2.10 Å. One Si lies on a 4-fold site of Al, with 4 N at 1.70 to 1.80 Å. Those two atoms are 3.11 Å apart. No atom near it has a moment of 0.1 μB.", "energy_eV": {"HSE06": 247.2}, "of_which_Kumagai_Oba_correction_eV": 0.816}], "search": {"charges_tried": [-3, -2, -1, 0, 1, 2, 3], "r2SCAN_relaxations_in_the_small_cell": 359, "r2SCAN_relaxations_in_the_main_cell": 44, "HSE06_relaxations": 27}, "host_crystal": {"lattice": "relaxed in r²SCAN", "primitive_cell_Å": ["3.1066 0.0000 0.0000", "-1.5533 2.6904 0.0000", "0.0000 0.0000 4.9785"], "atoms_Å": ["Al 0.0000 1.7936 0.0010", "Al 1.5533 0.8968 2.4902", "N 0.0000 1.7936 1.9008", "N 1.5533 0.8968 4.3900"], "static_permittivity_in_r2SCAN_xx_yy_zz": [7.7, 7.7, 9.1], "supercells": {"small": {"atoms": 72, "nearest_image_Å": 9.6}, "main": {"atoms": 160, "nearest_image_Å": 12.4, "matrix": [[-4, 0, 0], [1, -2, 2], [2, 5, 0]], "k_point": [0.188, 0.145, 0.25]}, "large": {"atoms": 320, "nearest_image_Å": 15.9}}}, "notes_on_the_results": {"notes_with_values_in_HSE06_unless_they_name_another_method": ["Li_Al–Si_Al(+1) has another spin within 0.1 eV, so its spin is undecided.", "Li_Al(+1) has another spin within 0.1 eV, so its spin is undecided.", "Li_Al(+3) has a state in which atoms of the host have joined or left their sites to take the further holes, which isn't counted. It would lie under the less positive charges for a Fermi level below 0.23 eV.", "Li_Al(+4) has a state in which atoms of the host have joined or left their sites to take the further holes, which isn't counted. It would lie under the less positive charges for a Fermi level below 0.09 eV."]}, "run_times": ["search of many r²SCAN relaxations, four at a time, in the small cell, 11 runs (72 atoms): 419 to 1,122 s each on 16 vCPUs (AMD EPYC, Intel Xeon).", "r²SCAN relaxation, in the main cell, 48 runs: 26 to 153 s each on 8 vCPUs (AMD EPYC, Intel Xeon).", "HSE06 band edges, in the primitive cell (4 atoms): 8 s on 32 vCPUs (AMD EPYC).", "r²SCAN band edges, in the primitive cell, 2 runs (4 atoms): 6 to 10 s each on 32 vCPUs (AMD EPYC).", "HSE06 relaxation, in the main cell, 28 runs: 5 to 12 s each on one H100.", "r²SCAN relaxation, in the large cell: 29 s on 32 vCPUs (AMD EPYC).", "r²SCAN relaxation, in the large cell, 4 runs: 4 to 8 s each on one H100.", "PBE0 relaxation, in the main cell, 5 runs: 4 to 10 s each on one H100.", "PBE0 band edges, in the primitive cell (4 atoms): 9 s on 32 vCPUs (AMD EPYC)."]}